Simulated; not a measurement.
{"material": "amorphous Si₀.₉Zn₀.₁O₁.₉ on 4H-SiC", "family": "amorphous insulators on GaN and silicon carbide", "design": {"channel": "4H-SiC", "host": "Si", "guest": "Zn", "share": 0.1, "nitrogen": 0}, "what": "one periodic stack of amorphous Si₀.₉Zn₀.₁O₁.₉ and 4H-SiC(0001), with two interfaces", "formula": "Zn4C120H24O84Si154", "method": "Quenched from the melt with the learned potential PET-MAD, and partly relaxed in r²SCAN with the channel's inner planes held. The barriers use this stack's line-up, HSE06 edges for the channel, and dielectric-dependent PBE0 edges for the vibrating glass. The channel is two mirrored halves, whose backs are capped with hydrogen and face each other across a gap.", "check_against_measurements": {"summary": "Barriers for holes were compared with 18 photoemission values from three groups, mostly of simple oxides on GaN. A change of insulator within one group's values was 0.63 eV off, against 1.03 eV for predicting no change, but among the metal oxides alone it was hardly better than predicting no change. Barriers for electrons failed the same check (1.6 eV off, no better than no change), and oxynitrides, the interface's own dipole and the other properties are unchecked.", "properties": {"barrier for holes": {"bar": "missed, with an error in a change of 0.63 eV, where 0.5 was allowed and predicting no change gives 1.03", "least_change_taken_as_resolved": "0.65 eV"}}, "failed": {"barrier for electrons": "an error in a change of 1.63 eV, against a bar of 0.50 and 1.60 for predicting no change"}}, "known_limit": "Against 12 measured cases on GaN and SiC, ten of this method's conduction edges were within about 0.8 eV, as often high as low. MgO's was about 3 eV too low, and that of an oxide of Al and Ti 1.5 eV too high. So a change in the barrier for electrons between insulators was no better than predicting none.", "caveats": ["By our own rule, a cell is partly crystallised if its cations' strongest Bragg peak is over half a perfect crystal's. Glassy ones have 0.15 to 0.4 of it, and some lie between.", "The hybrid's gaps of these glasses can miss those of real films by about 2 eV either way. Silica's is 9.9 eV against a measured 8.9 (Afanas'ev and Stesmans, 2000), and MgO's barriers on GaN are 2.3 eV for holes and 0.1 for electrons, against a measured 1.2 and 2.8 (Supardan and colleagues, 2019)."], "against_photoemission": "This very pair wasn't compared. In the check's SiO₂ on 4H-SiC, the insulator's conduction edge over the channel's valence edge is 0.13 eV above one group's measured value, and the barrier for holes is 0.88 eV above one group's measured value. This design may miss by another amount.", "quench_ps": 13.8, "partly_crystallised": false, "strongest_bragg_peak_of_the_cations": 0.261, "barriers_ev": {"electrons": 1.891, "holes": 3.87}, "r2scan_gap_at_one_k_point_ev": 2.815, "largest_force_left_ev_angstrom": 0.089, "structure_from_learned_potential": {"lattice_angstrom": [[9.228, 5.328, 0.0], [-9.228, 5.328, 0.0], [0.0, 0.0, 47.187]], "sites_fractional": [["Si", 0.9979, 0.5006, 0.5817], ["Si", 0.1647, 0.8346, 0.5818], ["Si", 0.0068, 0.0059, 0.5806], ["Si", 0.1671, 0.3373, 0.5796], ["Si", 0.3285, 0.6684, 0.5799], ["Si", 0.3379, 0.1737, 0.5797], ["Si", 0.4959, 0.5093, 0.5791], ["Si", 0.672, 0.8437, 0.5827], ["Si", 0.4942, 0.0022, 0.5814], ["Si", 0.6696, 0.3395, 0.5817], ["Si", 0.823, 0.6616, 0.5823], ["Si", 0.8328, 0.169, 0.5813], ["C", 0.1643, 0.6685, 0.5673], ["C", 0.3308, 0.0028, 0.5673], ["C", 0.1702, 0.1721, 0.5669], ["C", 0.3296, 0.5039, 0.5656], ["C", 0.5002, 0.8366, 0.5691], ["C", 0.5039, 0.3426, 0.5677], ["C", 0.6655, 0.6742, 0.568], ["C", 0.8369, 0.0047, 0.5679], ["C", 0.6644, 0.1691, 0.5687], ["C", 0.8329, 0.5025, 0.5676], ["C", 0.9948, 0.8316, 0.5691], ["C", 0.9982, 0.334, 0.5678], ["Si", 0.166, 0.6668, 0.5275], ["Si", 0.3328, 0.0001, 0.5275], ["Si", 0.1672, 0.1675, 0.5271], ["Si", 0.3324, 0.5006, 0.5265], ["Si", 0.5002, 0.8338, 0.528], ["Si", 0.5011, 0.3351, 0.5275], ["Si", 0.667, 0.6687, 0.5277], ["Si", 0.8339, 0.0005, 0.5277], ["Si", 0.6662, 0.1673, 0.528], ["Si", 0.8334, 0.5007, 0.5277], ["Si", 0.9985, 0.8322, 0.5282], ["Si", 0.9994, 0.3333, 0.5276], ["C", 0.1667, 0.5, 0.5142], ["C", 0.3333, 0.8333, 0.5142], ["C", 0.1667, 1.0, 0.5142], ["C", 0.3333, 0.3333, 0.5142], ["C", 0.5, 0.6667, 0.5142], ["C", 0.5, 0.1667, 0.5142], ["C", 0.6667, 0.5, 0.5142], ["C", 0.8333, 0.8333, 0.5142], ["C", 0.6667, 1.0, 0.5142], ["C", 0.8333, 0.3333, 0.5142], ["C", 0.0, 0.6667, 0.5142], ["C", 0.0, 0.1667, 0.5142], ["Si", 0.1667, 0.5, 0.474], ["Si", 0.3333, 0.8333, 0.474], ["Si", 0.1667, 1.0, 0.474], ["Si", 0.3333, 0.3333, 0.474], ["Si", 0.5, 0.6667, 0.474], ["Si", 0.5, 0.1667, 0.474], ["Si", 0.6667, 0.5, 0.474], ["Si", 0.8333, 0.8333, 0.474], ["Si", 0.6667, 1.0, 0.474], ["Si", 0.8333, 0.3333, 0.474], ["Si", 0.0, 0.6667, 0.474], ["Si", 0.0, 0.1667, 0.474], ["C", 0.1667, 0.6667, 0.4607], ["C", 0.3333, 0.0, 0.4607], ["C", 0.1667, 0.1667, 0.4607], ["C", 0.3333, 0.5, 0.4607], ["C", 0.5, 0.8333, 0.4607], ["C", 0.5, 0.3333, 0.4607], ["C", 0.6667, 0.6667, 0.4607], ["C", 0.8333, 0.0, 0.4607], ["C", 0.6667, 0.1667, 0.4607], ["C", 0.8333, 0.5, 0.4607], ["C", 0.0, 0.8333, 0.4607], ["C", 0.0, 0.3333, 0.4607], ["Si", 0.1667, 0.6667, 0.4207], ["Si", 0.3333, 0.0, 0.4207], ["Si", 0.1667, 0.1667, 0.4207], ["Si", 0.3333, 0.5, 0.4207], ["Si", 0.5, 0.8333, 0.4207], ["Si", 0.5, 0.3333, 0.4207], ["Si", 0.6667, 0.6667, 0.4207], ["Si", 0.8333, 0.0, 0.4207], ["Si", 0.6667, 0.1667, 0.4207], ["Si", 0.8333, 0.5, 0.4207], ["Si", 0.0, 0.8333, 0.4207], ["Si", 0.0, 0.3333, 0.4207], ["C", 1.0, 0.5, 0.4075], ["C", 0.1667, 0.8333, 0.4075], ["C", 0.0, 0.0, 0.4075], ["C", 0.1667, 0.3333, 0.4075], ["C", 0.3333, 0.6667, 0.4075], ["C", 0.3333, 0.1667, 0.4075], ["C", 0.5, 0.5, 0.4075], ["C", 0.6667, 0.8333, 0.4075], ["C", 0.5, 1.0, 0.4075], ["C", 0.6667, 0.3333, 0.4075], ["C", 0.8333, 0.6667, 0.4075], ["C", 0.8333, 0.1667, 0.4075], ["Si", 1.0, 0.5, 0.3673], ["Si", 0.1667, 0.8333, 0.3673], ["Si", 0.0, 0.0, 0.3673], ["Si", 0.1667, 0.3333, 0.3673], ["Si", 0.3333, 0.6667, 0.3673], ["Si", 0.3333, 0.1667, 0.3673], ["Si", 0.5, 0.5, 0.3673], ["Si", 0.6667, 0.8333, 0.3673], ["Si", 0.5, 1.0, 0.3673], ["Si", 0.6667, 0.3333, 0.3673], ["Si", 0.8333, 0.6667, 0.3673], ["Si", 0.8333, 0.1667, 0.3673], ["C", 0.1667, 0.6667, 0.354], ["C", 0.3333, 0.0, 0.354], ["C", 0.1667, 0.1667, 0.354], ["C", 0.3333, 0.5, 0.354], ["C", 0.5, 0.8333, 0.354], ["C", 0.5, 0.3333, 0.354], ["C", 0.6667, 0.6667, 0.354], ["C", 0.8333, 0.0, 0.354], ["C", 0.6667, 0.1667, 0.354], ["C", 0.8333, 0.5, 0.354], ["C", 0.0, 0.8333, 0.354], ["C", 0.0, 0.3333, 0.354], ["H", 0.1667, 0.6667, 0.3313], ["H", 0.3333, 0.0, 0.3313], ["H", 0.1667, 0.1667, 0.3313], ["H", 0.3333, 0.5, 0.3313], ["H", 0.5, 0.8333, 0.3313], ["H", 0.5, 0.3333, 0.3313], ["H", 0.6667, 0.6667, 0.3313], ["H", 0.8333, 0.0, 0.3313], ["H", 0.6667, 0.1667, 0.3313], ["H", 0.8333, 0.5, 0.3313], ["H", 0.0, 0.8333, 0.3313], ["H", 0.0, 0.3333, 0.3313], ["Si", 0.0002, 0.5061, 0.9997], ["Si", 0.1681, 0.8325, 0.999], ["Si", 0.0015, 0.0029, 0.9976], ["Si", 0.1693, 0.3329, 0.9996], ["Si", 0.3326, 0.663, 0.0024], ["Si", 0.3339, 0.1782, 0.9987], ["Si", 0.5059, 0.5044, 0.0017], ["Si", 0.6645, 0.8378, 0.0007], ["Si", 0.4971, 0.9956, 0.9998], ["Si", 0.6641, 0.3297, 0.9987], ["Si", 0.832, 0.6706, 0.0014], ["Si", 0.8354, 0.1693, 0.0006], ["C", 0.1669, 0.668, 0.014], ["C", 0.333, 0.0046, 0.0111], ["C", 0.1641, 0.1655, 0.0134], ["C", 0.3359, 0.4977, 0.014], ["C", 0.4981, 0.8328, 0.0146], ["C", 0.5039, 0.3364, 0.0135], ["C", 0.6679, 0.6726, 0.0144], ["C", 0.8352, 0.0016, 0.0128], ["C", 0.6651, 0.1654, 0.0127], ["C", 0.8301, 0.4996, 0.0125], ["C", 0.0018, 0.8358, 0.0121], ["C", 0.0026, 0.3384, 0.0123], ["Si", 0.1664, 0.6669, 0.0537], ["Si", 0.333, 0.001, 0.0524], ["Si", 0.1658, 0.1659, 0.0531], ["Si", 0.3336, 0.499, 0.0538], ["Si", 0.4998, 0.8335, 0.054], ["Si", 0.5007, 0.3335, 0.0534], ["Si", 0.6667, 0.6679, 0.054], ["Si", 0.8343, 0.0003, 0.0531], ["Si", 0.6661, 0.1665, 0.0531], ["Si", 0.8323, 0.4994, 0.0531], ["Si", 0.0008, 0.8345, 0.0529], ["Si", 0.0008, 0.3345, 0.0529], ["C", 0.1667, 0.5, 0.0666], ["C", 0.3333, 0.8333, 0.0666], ["C", 0.1667, 1.0, 0.0666], ["C", 0.3333, 0.3333, 0.0666], ["C", 0.5, 0.6667, 0.0666], ["C", 0.5, 0.1667, 0.0666], ["C", 0.6667, 0.5, 0.0666], ["C", 0.8333, 0.8333, 0.0666], ["C", 0.6667, 1.0, 0.0666], ["C", 0.8333, 0.3333, 0.0666], ["C", 0.0, 0.6667, 0.0666], ["C", 0.0, 0.1667, 0.0666], ["Si", 0.1667, 0.5, 0.1067], ["Si", 0.3333, 0.8333, 0.1067], ["Si", 0.1667, 1.0, 0.1067], ["Si", 0.3333, 0.3333, 0.1067], ["Si", 0.5, 0.6667, 0.1067], ["Si", 0.5, 0.1667, 0.1067], ["Si", 0.6667, 0.5, 0.1067], ["Si", 0.8333, 0.8333, 0.1067], ["Si", 0.6667, 1.0, 0.1067], ["Si", 0.8333, 0.3333, 0.1067], ["Si", 0.0, 0.6667, 0.1067], ["Si", 0.0, 0.1667, 0.1067], ["C", 0.1667, 0.6667, 0.1201], ["C", 0.3333, 0.0, 0.1201], ["C", 0.1667, 0.1667, 0.1201], ["C", 0.3333, 0.5, 0.1201], ["C", 0.5, 0.8333, 0.1201], ["C", 0.5, 0.3333, 0.1201], ["C", 0.6667, 0.6667, 0.1201], ["C", 0.8333, 0.0, 0.1201], ["C", 0.6667, 0.1667, 0.1201], ["C", 0.8333, 0.5, 0.1201], ["C", 0.0, 0.8333, 0.1201], ["C", 0.0, 0.3333, 0.1201], ["Si", 0.1667, 0.6667, 0.1601], ["Si", 0.3333, 0.0, 0.1601], ["Si", 0.1667, 0.1667, 0.1601], ["Si", 0.3333, 0.5, 0.1601], ["Si", 0.5, 0.8333, 0.1601], ["Si", 0.5, 0.3333, 0.1601], ["Si", 0.6667, 0.6667, 0.1601], ["Si", 0.8333, 0.0, 0.1601], ["Si", 0.6667, 0.1667, 0.1601], ["Si", 0.8333, 0.5, 0.1601], ["Si", 0.0, 0.8333, 0.1601], ["Si", 0.0, 0.3333, 0.1601], ["C", 1.0, 0.5, 0.1733], ["C", 0.1667, 0.8333, 0.1733], ["C", 0.0, 0.0, 0.1733], ["C", 0.1667, 0.3333, 0.1733], ["C", 0.3333, 0.6667, 0.1733], ["C", 0.3333, 0.1667, 0.1733], ["C", 0.5, 0.5, 0.1733], ["C", 0.6667, 0.8333, 0.1733], ["C", 0.5, 1.0, 0.1733], ["C", 0.6667, 0.3333, 0.1733], ["C", 0.8333, 0.6667, 0.1733], ["C", 0.8333, 0.1667, 0.1733], ["Si", 1.0, 0.5, 0.2134], ["Si", 0.1667, 0.8333, 0.2134], ["Si", 0.0, 0.0, 0.2134], ["Si", 0.1667, 0.3333, 0.2134], ["Si", 0.3333, 0.6667, 0.2134], ["Si", 0.3333, 0.1667, 0.2134], ["Si", 0.5, 0.5, 0.2134], ["Si", 0.6667, 0.8333, 0.2134], ["Si", 0.5, 1.0, 0.2134], ["Si", 0.6667, 0.3333, 0.2134], ["Si", 0.8333, 0.6667, 0.2134], ["Si", 0.8333, 0.1667, 0.2134], ["C", 0.1667, 0.6667, 0.2268], ["C", 0.3333, 0.0, 0.2268], ["C", 0.1667, 0.1667, 0.2268], ["C", 0.3333, 0.5, 0.2268], ["C", 0.5, 0.8333, 0.2268], ["C", 0.5, 0.3333, 0.2268], ["C", 0.6667, 0.6667, 0.2268], ["C", 0.8333, 0.0, 0.2268], ["C", 0.6667, 0.1667, 0.2268], ["C", 0.8333, 0.5, 0.2268], ["C", 0.0, 0.8333, 0.2268], ["C", 0.0, 0.3333, 0.2268], ["H", 0.1667, 0.6667, 0.2495], ["H", 0.3333, 0.0, 0.2495], ["H", 0.1667, 0.1667, 0.2495], ["H", 0.3333, 0.5, 0.2495], ["H", 0.5, 0.8333, 0.2495], ["H", 0.5, 0.3333, 0.2495], ["H", 0.6667, 0.6667, 0.2495], ["H", 0.8333, 0.0, 0.2495], ["H", 0.6667, 0.1667, 0.2495], ["H", 0.8333, 0.5, 0.2495], ["H", 0.0, 0.8333, 0.2495], ["H", 0.0, 0.3333, 0.2495], ["O", 0.0036, 0.3965, 0.7484], ["O", 0.5605, 0.7278, 0.7448], ["Si", 0.1044, 0.2847, 0.8157], ["Si", 0.5565, 0.8289, 0.719], ["O", 0.1899, 0.1775, 0.9223], ["O", 0.3315, 0.8834, 0.6654], ["O", 0.3753, 0.2181, 0.8652], ["O", 0.5808, 0.2416, 0.9031], ["O", 0.7764, 0.6266, 0.6164], ["Si", 0.0015, 0.7935, 0.8932], ["O", 0.4876, 0.9263, 0.7295], ["O", 0.8741, 0.4641, 0.7094], ["O", 0.262, 0.3229, 0.8279], ["O", 0.2292, 0.1926, 0.6573], ["O", 0.5835, 0.4657, 0.8759], ["Si", 0.4789, 0.3067, 0.8913], ["O", 0.9967, 0.5302, 0.9653], ["O", 0.038, 0.0262, 0.6144], ["Zn", 0.6672, 0.2321, 0.8187], ["O", 0.317, 0.4735, 0.9264], ["Si", 0.0865, 0.6677, 0.9437], ["O", 0.4746, 0.5281, 0.6132], ["Si", 0.0988, 0.7432, 0.8377], ["O", 0.998, 0.6987, 0.9201], ["O", 0.724, 0.5014, 0.9244], ["O", 0.8254, 0.1575, 0.616], ["Zn", 0.1233, 0.6585, 0.6346], ["O", 0.343, 0.222, 0.9659], ["O", 0.1846, 0.6285, 0.924], ["O", 0.1703, 0.8311, 0.6155], ["O", 0.8345, 0.3929, 0.8218], ["O", 0.8502, 0.8699, 0.7942], ["O", 0.0424, 0.9406, 0.7552], ["Si", 0.6935, 0.4836, 0.6376], ["O", 0.7929, 0.5455, 0.6658], ["Zn", 0.5603, 0.0945, 0.7534], ["O", 0.7539, 0.5741, 0.7839], ["Si", 0.3557, 0.9951, 0.8065], ["Si", 0.995, 0.4253, 0.8276], ["O", 0.9975, 0.9283, 0.9068], ["Si", 0.6743, 0.6, 0.9469], ["O", 0.4803, 0.9962, 0.6158], ["Si", 0.3948, 0.2368, 0.6462], ["O", 0.1902, 0.3576, 0.6145], ["O", 0.2879, 0.5572, 0.7579], ["O", 0.7175, 0.2688, 0.7485], ["Si", 0.8667, 0.0598, 0.7185], ["O", 0.0803, 0.922, 0.6615], ["Si", 0.1509, 0.5414, 0.7397], ["O", 0.406, 0.4828, 0.7173], ["O", 0.6551, 0.6414, 0.8215], ["O", 0.3294, 0.6502, 0.9686], ["Si", 0.2982, 0.3176, 0.9413], ["O", 0.7186, 0.9241, 0.7074], ["O", 0.652, 0.8421, 0.9658], ["Si", 0.9572, 0.0054, 0.7748], ["Si", 0.5647, 0.8984, 0.9447], ["Si", 0.4347, 0.5594, 0.7489], ["O", 0.1305, 0.6784, 0.7429], ["Si", 0.8589, 0.3311, 0.7292], ["O", 0.1878, 0.5216, 0.7063], ["Si", 0.3415, 0.5518, 0.694], ["O", 0.4757, 0.4838, 0.7741], ["O", 0.8689, 0.0517, 0.7532], ["O", 0.3737, 0.0036, 0.772], ["O", 0.6667, 0.0301, 0.9242], ["O", 0.8159, 0.6763, 0.9666], ["Si", 0.7005, 0.592, 0.8948], ["Si", 0.8232, 0.164, 0.9326], ["Si", 0.8178, 0.7146, 0.8061], ["O", 0.4661, 0.1473, 0.6605], ["O", 0.6931, 0.8733, 0.6178], ["Si", 0.0278, 0.9042, 0.7213], ["O", 0.9957, 0.0277, 0.7083], ["O", 0.9101, 0.0478, 0.6564], ["O", 0.0725, 0.687, 0.6762], ["O", 0.2862, 0.0952, 0.8158], ["O", 0.0762, 0.5831, 0.8431], ["Si", 0.3601, 0.2485, 0.8317], ["O", 0.5265, 0.4035, 0.6511], ["O", 0.3131, 0.6453, 0.6159], ["O", 0.6633, 0.6807, 0.9186], ["O", 0.1807, 0.3288, 0.9657], ["O", 0.6783, 0.3522, 0.6168], ["O", 0.5204, 0.3527, 0.8165], ["O", 0.0, 0.003, 0.9626], ["O", 0.6554, 0.3169, 0.9633], ["Zn", 0.2863, 0.8594, 0.7429], ["O", 0.8441, 0.6925, 0.878], ["Si", 0.9069, 0.605, 0.6917], ["O", 0.1876, 0.9276, 0.7096], ["Si", 0.3254, 0.505, 0.6276], ["O", 0.8288, 0.3131, 0.9232], ["O", 0.0506, 0.1434, 0.7954], ["Si", 0.4821, 0.011, 0.6497], ["O", 0.9585, 0.7362, 0.8226], ["O", 0.4933, 0.9692, 0.9656], ["O", 0.9934, 0.4931, 0.6156], ["O", 0.9366, 0.1288, 0.9189], ["O", 0.1007, 0.4241, 0.8017], ["Si", 0.7661, 0.0212, 0.6378], ["Si", 0.6887, 0.329, 0.9293], ["O", 0.9125, 0.7384, 0.7106], ["Si", 0.0662, 0.0553, 0.648], ["O", 0.5144, 0.0549, 0.8197], ["Si", 0.1793, 0.8663, 0.6766], ["O", 0.3583, 0.1858, 0.6137], ["O", 0.6348, 0.0159, 0.6578], ["O", 0.5312, 0.5211, 0.9665], ["O", 0.4571, 0.7243, 0.6935], ["O", 0.1632, 0.8109, 0.9644], ["O", 0.118, 0.8221, 0.8687], ["O", 0.4618, 0.7686, 0.9239], ["O", 0.8379, 0.1705, 0.9666], ["O", 0.9984, 0.2817, 0.842], ["Si", 0.0298, 0.0557, 0.929], ["O", 0.3211, 0.4986, 0.6614], ["Si", 0.3226, 0.619, 0.9347], ["Si", 0.5916, 0.5053, 0.7985], ["O", 0.8679, 0.2066, 0.7097], ["O", 0.4423, 0.3486, 0.9212], ["O", 0.2408, 0.8344, 0.8181]]}, "structure_after_r2scan": {"lattice_angstrom": [[9.228, 5.328, 0.0], [-9.228, 5.328, 0.0], [0.0, 0.0, 47.187]], "sites_fractional": [["Si", 0.9966, 0.4968, 0.5814], ["Si", 0.1649, 0.8314, 0.5818], ["Si", 0.0065, 0.0017, 0.5807], ["Si", 0.1661, 0.3335, 0.5794], ["Si", 0.3288, 0.6647, 0.5798], ["Si", 0.3374, 0.17, 0.5797], ["Si", 0.4956, 0.5046, 0.579], ["Si", 0.6718, 0.8395, 0.5824], ["Si", 0.4945, 0.9986, 0.5812], ["Si", 0.6687, 0.335, 0.5813], ["Si", 0.8222, 0.6572, 0.5824], ["Si", 0.8327, 0.1649, 0.5814], ["C", 0.1645, 0.6654, 0.5673], ["C", 0.331, 0.0, 0.5673], ["C", 0.1694, 0.1684, 0.567], ["C", 0.3297, 0.5007, 0.5656], ["C", 0.5, 0.8333, 0.5691], ["C", 0.503, 0.3387, 0.5676], ["C", 0.6652, 0.6705, 0.5681], ["C", 0.8372, 0.0015, 0.5679], ["C", 0.6646, 0.1655, 0.5687], ["C", 0.8321, 0.4992, 0.5674], ["C", 0.9944, 0.8281, 0.5692], ["C", 0.9975, 0.3307, 0.5678], ["Si", 0.1661, 0.6662, 0.5276], ["Si", 0.3327, 0.9996, 0.5275], ["Si", 0.1671, 0.1669, 0.5272], ["Si", 0.3324, 0.5001, 0.5265], ["Si", 0.5, 0.833, 0.528], ["Si", 0.501, 0.3345, 0.5274], ["Si", 0.6669, 0.668, 0.5277], ["Si", 0.8342, 0.0, 0.5278], ["Si", 0.6663, 0.1666, 0.528], ["Si", 0.8332, 0.5001, 0.5276], ["Si", 0.9982, 0.8314, 0.5283], ["Si", 0.9992, 0.3326, 0.5276], ["C", 0.1667, 0.5, 0.5142], ["C", 0.3333, 0.8333, 0.5142], ["C", 0.1667, 1.0, 0.5142], ["C", 0.3333, 0.3333, 0.5142], ["C", 0.5, 0.6667, 0.5142], ["C", 0.5, 0.1667, 0.5142], ["C", 0.6667, 0.5, 0.5142], ["C", 0.8333, 0.8333, 0.5142], ["C", 0.6667, 1.0, 0.5142], ["C", 0.8333, 0.3333, 0.5142], ["C", 0.0, 0.6667, 0.5142], ["C", 0.0, 0.1667, 0.5142], ["Si", 0.1667, 0.5, 0.474], ["Si", 0.3333, 0.8333, 0.474], ["Si", 0.1667, 1.0, 0.474], ["Si", 0.3333, 0.3333, 0.474], ["Si", 0.5, 0.6667, 0.474], ["Si", 0.5, 0.1667, 0.474], ["Si", 0.6667, 0.5, 0.474], ["Si", 0.8333, 0.8333, 0.474], ["Si", 0.6667, 1.0, 0.474], ["Si", 0.8333, 0.3333, 0.474], ["Si", 0.0, 0.6667, 0.474], ["Si", 0.0, 0.1667, 0.474], ["C", 0.1667, 0.6667, 0.4607], ["C", 0.3333, 0.0, 0.4607], ["C", 0.1667, 0.1667, 0.4607], ["C", 0.3333, 0.5, 0.4607], ["C", 0.5, 0.8333, 0.4607], ["C", 0.5, 0.3333, 0.4607], ["C", 0.6667, 0.6667, 0.4607], ["C", 0.8333, 0.0, 0.4607], ["C", 0.6667, 0.1667, 0.4607], ["C", 0.8333, 0.5, 0.4607], ["C", 0.0, 0.8333, 0.4607], ["C", 0.0, 0.3333, 0.4607], ["Si", 0.1667, 0.6667, 0.4207], ["Si", 0.3333, 0.0, 0.4207], ["Si", 0.1667, 0.1667, 0.4207], ["Si", 0.3333, 0.5, 0.4207], ["Si", 0.5, 0.8333, 0.4207], ["Si", 0.5, 0.3333, 0.4207], ["Si", 0.6667, 0.6667, 0.4207], ["Si", 0.8333, 0.0, 0.4207], ["Si", 0.6667, 0.1667, 0.4207], ["Si", 0.8333, 0.5, 0.4207], ["Si", 0.0, 0.8333, 0.4207], ["Si", 0.0, 0.3333, 0.4207], ["C", 1.0, 0.5, 0.4075], ["C", 0.1667, 0.8333, 0.4075], ["C", 0.0, 0.0, 0.4075], ["C", 0.1667, 0.3333, 0.4075], ["C", 0.3333, 0.6667, 0.4075], ["C", 0.3333, 0.1667, 0.4075], ["C", 0.5, 0.5, 0.4075], ["C", 0.6667, 0.8333, 0.4075], ["C", 0.5, 1.0, 0.4075], ["C", 0.6667, 0.3333, 0.4075], ["C", 0.8333, 0.6667, 0.4075], ["C", 0.8333, 0.1667, 0.4075], ["Si", 1.0, 0.5, 0.3673], ["Si", 0.1667, 0.8333, 0.3673], ["Si", 0.0, 0.0, 0.3673], ["Si", 0.1667, 0.3333, 0.3673], ["Si", 0.3333, 0.6667, 0.3673], ["Si", 0.3333, 0.1667, 0.3673], ["Si", 0.5, 0.5, 0.3673], ["Si", 0.6667, 0.8333, 0.3673], ["Si", 0.5, 1.0, 0.3673], ["Si", 0.6667, 0.3333, 0.3673], ["Si", 0.8333, 0.6667, 0.3673], ["Si", 0.8333, 0.1667, 0.3673], ["C", 0.1667, 0.6667, 0.354], ["C", 0.3333, 0.0, 0.354], ["C", 0.1667, 0.1667, 0.354], ["C", 0.3333, 0.5, 0.354], ["C", 0.5, 0.8333, 0.354], ["C", 0.5, 0.3333, 0.354], ["C", 0.6667, 0.6667, 0.354], ["C", 0.8333, 0.0, 0.354], ["C", 0.6667, 0.1667, 0.354], ["C", 0.8333, 0.5, 0.354], ["C", 0.0, 0.8333, 0.354], ["C", 0.0, 0.3333, 0.354], ["H", 0.1667, 0.6667, 0.3313], ["H", 0.3333, 0.0, 0.3313], ["H", 0.1667, 0.1667, 0.3313], ["H", 0.3333, 0.5, 0.3313], ["H", 0.5, 0.8333, 0.3313], ["H", 0.5, 0.3333, 0.3313], ["H", 0.6667, 0.6667, 0.3313], ["H", 0.8333, 0.0, 0.3313], ["H", 0.6667, 0.1667, 0.3313], ["H", 0.8333, 0.5, 0.3313], ["H", 0.0, 0.8333, 0.3313], ["H", 0.0, 0.3333, 0.3313], ["Si", 0.0001, 0.5037, 0.9999], ["Si", 0.1677, 0.8302, 0.9989], ["Si", 0.0017, 0.0008, 0.9976], ["Si", 0.1692, 0.3315, 0.9995], ["Si", 0.3327, 0.6616, 0.0023], ["Si", 0.334, 0.1763, 0.9985], ["Si", 0.5057, 0.5023, 0.0016], ["Si", 0.6644, 0.836, 0.0007], ["Si", 0.4971, 0.9939, 0.9998], ["Si", 0.6647, 0.328, 0.999], ["Si", 0.8318, 0.6687, 0.0012], ["Si", 0.8357, 0.1672, 0.0004], ["C", 0.1672, 0.6664, 0.014], ["C", 0.3329, 0.003, 0.0107], ["C", 0.1643, 0.1641, 0.0132], ["C", 0.3359, 0.4967, 0.0139], ["C", 0.498, 0.8312, 0.0145], ["C", 0.5038, 0.3344, 0.0134], ["C", 0.6678, 0.671, 0.0142], ["C", 0.8354, 1.0, 0.0126], ["C", 0.6657, 0.1635, 0.0126], ["C", 0.8303, 0.4984, 0.0125], ["C", 0.0019, 0.8341, 0.0119], ["C", 0.0022, 0.3364, 0.0122], ["Si", 0.1665, 0.6666, 0.0536], ["Si", 0.3329, 0.0007, 0.0523], ["Si", 0.1658, 0.1656, 0.053], ["Si", 0.3337, 0.4988, 0.0537], ["Si", 0.4998, 0.833, 0.0539], ["Si", 0.5007, 0.3332, 0.0533], ["Si", 0.6666, 0.6676, 0.0538], ["Si", 0.8342, 0.9999, 0.053], ["Si", 0.6661, 0.166, 0.053], ["Si", 0.8322, 0.4991, 0.0531], ["Si", 0.0008, 0.8341, 0.0528], ["Si", 0.0008, 0.3341, 0.0529], ["C", 0.1667, 0.5, 0.0666], ["C", 0.3333, 0.8333, 0.0666], ["C", 0.1667, 1.0, 0.0666], ["C", 0.3333, 0.3333, 0.0666], ["C", 0.5, 0.6667, 0.0666], ["C", 0.5, 0.1667, 0.0666], ["C", 0.6667, 0.5, 0.0666], ["C", 0.8333, 0.8333, 0.0666], ["C", 0.6667, 1.0, 0.0666], ["C", 0.8333, 0.3333, 0.0666], ["C", 0.0, 0.6667, 0.0666], ["C", 0.0, 0.1667, 0.0666], ["Si", 0.1667, 0.5, 0.1067], ["Si", 0.3333, 0.8333, 0.1067], ["Si", 0.1667, 1.0, 0.1067], ["Si", 0.3333, 0.3333, 0.1067], ["Si", 0.5, 0.6667, 0.1067], ["Si", 0.5, 0.1667, 0.1067], ["Si", 0.6667, 0.5, 0.1067], ["Si", 0.8333, 0.8333, 0.1067], ["Si", 0.6667, 1.0, 0.1067], ["Si", 0.8333, 0.3333, 0.1067], ["Si", 0.0, 0.6667, 0.1067], ["Si", 0.0, 0.1667, 0.1067], ["C", 0.1667, 0.6667, 0.1201], ["C", 0.3333, 0.0, 0.1201], ["C", 0.1667, 0.1667, 0.1201], ["C", 0.3333, 0.5, 0.1201], ["C", 0.5, 0.8333, 0.1201], ["C", 0.5, 0.3333, 0.1201], ["C", 0.6667, 0.6667, 0.1201], ["C", 0.8333, 0.0, 0.1201], ["C", 0.6667, 0.1667, 0.1201], ["C", 0.8333, 0.5, 0.1201], ["C", 0.0, 0.8333, 0.1201], ["C", 0.0, 0.3333, 0.1201], ["Si", 0.1667, 0.6667, 0.1601], ["Si", 0.3333, 0.0, 0.1601], ["Si", 0.1667, 0.1667, 0.1601], ["Si", 0.3333, 0.5, 0.1601], ["Si", 0.5, 0.8333, 0.1601], ["Si", 0.5, 0.3333, 0.1601], ["Si", 0.6667, 0.6667, 0.1601], ["Si", 0.8333, 0.0, 0.1601], ["Si", 0.6667, 0.1667, 0.1601], ["Si", 0.8333, 0.5, 0.1601], ["Si", 0.0, 0.8333, 0.1601], ["Si", 0.0, 0.3333, 0.1601], ["C", 1.0, 0.5, 0.1733], ["C", 0.1667, 0.8333, 0.1733], ["C", 0.0, 0.0, 0.1733], ["C", 0.1667, 0.3333, 0.1733], ["C", 0.3333, 0.6667, 0.1733], ["C", 0.3333, 0.1667, 0.1733], ["C", 0.5, 0.5, 0.1733], ["C", 0.6667, 0.8333, 0.1733], ["C", 0.5, 1.0, 0.1733], ["C", 0.6667, 0.3333, 0.1733], ["C", 0.8333, 0.6667, 0.1733], ["C", 0.8333, 0.1667, 0.1733], ["Si", 1.0, 0.5, 0.2134], ["Si", 0.1667, 0.8333, 0.2134], ["Si", 0.0, 0.0, 0.2134], ["Si", 0.1667, 0.3333, 0.2134], ["Si", 0.3333, 0.6667, 0.2134], ["Si", 0.3333, 0.1667, 0.2134], ["Si", 0.5, 0.5, 0.2134], ["Si", 0.6667, 0.8333, 0.2134], ["Si", 0.5, 1.0, 0.2134], ["Si", 0.6667, 0.3333, 0.2134], ["Si", 0.8333, 0.6667, 0.2134], ["Si", 0.8333, 0.1667, 0.2134], ["C", 0.1667, 0.6667, 0.2268], ["C", 0.3333, 0.0, 0.2268], ["C", 0.1667, 0.1667, 0.2268], ["C", 0.3333, 0.5, 0.2268], ["C", 0.5, 0.8333, 0.2268], ["C", 0.5, 0.3333, 0.2268], ["C", 0.6667, 0.6667, 0.2268], ["C", 0.8333, 0.0, 0.2268], ["C", 0.6667, 0.1667, 0.2268], ["C", 0.8333, 0.5, 0.2268], ["C", 0.0, 0.8333, 0.2268], ["C", 0.0, 0.3333, 0.2268], ["H", 0.1667, 0.6667, 0.2495], ["H", 0.3333, 0.0, 0.2495], ["H", 0.1667, 0.1667, 0.2495], ["H", 0.3333, 0.5, 0.2495], ["H", 0.5, 0.8333, 0.2495], ["H", 0.5, 0.3333, 0.2495], ["H", 0.6667, 0.6667, 0.2495], ["H", 0.8333, 0.0, 0.2495], ["H", 0.6667, 0.1667, 0.2495], ["H", 0.8333, 0.5, 0.2495], ["H", 0.0, 0.8333, 0.2495], ["H", 0.0, 0.3333, 0.2495], ["O", 0.0012, 0.3715, 0.7488], ["O", 0.5563, 0.7024, 0.7451], ["Si", 0.1098, 0.2601, 0.8158], ["Si", 0.5551, 0.8062, 0.7196], ["O", 0.1872, 0.1771, 0.9219], ["O", 0.3337, 0.8696, 0.6649], ["O", 0.3849, 0.2058, 0.8649], ["O", 0.5834, 0.2352, 0.904], ["O", 0.774, 0.6177, 0.6165], ["Si", 0.0024, 0.7832, 0.8936], ["O", 0.4882, 0.905, 0.7301], ["O", 0.8844, 0.4406, 0.7072], ["O", 0.2727, 0.3027, 0.8254], ["O", 0.2278, 0.181, 0.6576], ["O", 0.5884, 0.4569, 0.8756], ["Si", 0.4825, 0.2991, 0.8914], ["O", 0.9965, 0.5251, 0.9654], ["O", 0.0393, 0.0173, 0.6146], ["Zn", 0.6707, 0.2019, 0.8233], ["O", 0.3204, 0.4724, 0.9265], ["Si", 0.0865, 0.6622, 0.9441], ["O", 0.4737, 0.5198, 0.6133], ["Si", 0.1023, 0.7161, 0.8395], ["O", 0.9927, 0.6867, 0.9204], ["O", 0.7234, 0.495, 0.9244], ["O", 0.827, 0.1499, 0.6162], ["Zn", 0.1301, 0.6522, 0.6331], ["O", 0.3428, 0.2201, 0.9656], ["O", 0.185, 0.6256, 0.9238], ["O", 0.1724, 0.8266, 0.6155], ["O", 0.8387, 0.3613, 0.825], ["O", 0.8579, 0.8406, 0.7948], ["O", 0.0475, 0.9175, 0.7554], ["Si", 0.6936, 0.4739, 0.6374], ["O", 0.7939, 0.529, 0.6657], ["Zn", 0.5609, 0.0752, 0.754], ["O", 0.7632, 0.545, 0.7838], ["Si", 0.3599, 0.9671, 0.8085], ["Si", 0.0015, 0.3983, 0.8299], ["O", 0.0089, 0.9248, 0.9063], ["Si", 0.6744, 0.5961, 0.947], ["O", 0.4823, 0.9897, 0.6156], ["Si", 0.3939, 0.2271, 0.6463], ["O", 0.1885, 0.3518, 0.6142], ["O", 0.2862, 0.5171, 0.7586], ["O", 0.7154, 0.2455, 0.7455], ["Si", 0.8672, 0.0331, 0.7192], ["O", 0.0833, 0.9099, 0.6618], ["Si", 0.1525, 0.5137, 0.7411], ["O", 0.4088, 0.4606, 0.7163], ["O", 0.6588, 0.6114, 0.8205], ["O", 0.3292, 0.6486, 0.9684], ["Si", 0.2975, 0.3144, 0.9413], ["O", 0.7171, 0.9008, 0.708], ["O", 0.6519, 0.8395, 0.9656], ["Si", 0.9604, 0.9781, 0.7754], ["Si", 0.5641, 0.896, 0.9448], ["Si", 0.4368, 0.5311, 0.7484], ["O", 0.1378, 0.6535, 0.7457], ["Si", 0.8624, 0.3079, 0.7281], ["O", 0.1882, 0.4984, 0.7074], ["Si", 0.3409, 0.5314, 0.694], ["O", 0.4871, 0.4564, 0.7723], ["O", 0.8688, 0.0214, 0.7539], ["O", 0.3801, 0.9763, 0.774], ["O", 0.6656, 0.0276, 0.9241], ["O", 0.8159, 0.6737, 0.9663], ["Si", 0.7014, 0.5849, 0.8949], ["Si", 0.824, 0.158, 0.9325], ["Si", 0.824, 0.6842, 0.8063], ["O", 0.4628, 0.1346, 0.6603], ["O", 0.6938, 0.8661, 0.6175], ["Si", 0.0296, 0.8791, 0.7216], ["O", 0.9942, 0.9999, 0.7086], ["O", 0.9091, 0.0333, 0.6565], ["O", 0.0754, 0.6715, 0.6752], ["O", 0.2902, 0.0681, 0.8171], ["O", 0.0823, 0.5569, 0.8451], ["Si", 0.3671, 0.2259, 0.8312], ["O", 0.5269, 0.3934, 0.6514], ["O", 0.3133, 0.6384, 0.616], ["O", 0.6629, 0.674, 0.9182], ["O", 0.1809, 0.3272, 0.9655], ["O", 0.6768, 0.3435, 0.6164], ["O", 0.5266, 0.3231, 0.8152], ["O", 0.002, 0.9982, 0.9624], ["O", 0.6573, 0.3133, 0.9635], ["Zn", 0.2896, 0.836, 0.744], ["O", 0.8448, 0.6867, 0.8779], ["Si", 0.911, 0.5834, 0.6909], ["O", 0.1892, 0.9045, 0.7099], ["Si", 0.3246, 0.4968, 0.6275], ["O", 0.8331, 0.3092, 0.923], ["O", 0.0516, 0.1173, 0.7958], ["Si", 0.4833, 0.0009, 0.6495], ["O", 0.9626, 0.7036, 0.8231], ["O", 0.4928, 0.967, 0.9655], ["O", 0.9902, 0.4886, 0.6153], ["O", 0.9305, 0.114, 0.9183], ["O", 0.0997, 0.3973, 0.8026], ["Si", 0.7674, 0.0125, 0.6377], ["Si", 0.6927, 0.3244, 0.9299], ["O", 0.9154, 0.7126, 0.7112], ["Si", 0.0659, 0.0422, 0.6482], ["O", 0.5173, 0.0272, 0.8222], ["Si", 0.1811, 0.8508, 0.6763], ["O", 0.3583, 0.1811, 0.6137], ["O", 0.6362, 0.007, 0.6578], ["O", 0.531, 0.5161, 0.9662], ["O", 0.4554, 0.704, 0.694], ["O", 0.1624, 0.8069, 0.9642], ["O", 0.1178, 0.8004, 0.8695], ["O", 0.4621, 0.7667, 0.9237], ["O", 0.8396, 0.1664, 0.9663], ["O", 0.0116, 0.2573, 0.8435], ["Si", 0.0305, 0.0488, 0.9289], ["O", 0.3188, 0.4851, 0.6612], ["Si", 0.3236, 0.617, 0.9346], ["Si", 0.5989, 0.4766, 0.7974], ["O", 0.8763, 0.1826, 0.7099], ["O", 0.439, 0.3422, 0.9201], ["O", 0.2446, 0.8065, 0.8199]]}, "definitions": "The barrier for holes is the channel's valence edge less the insulator's, and that for electrons is the insulator's conduction edge less the channel's. By our own rule, the glass's valence edge passes over one filled level for every 20 anions, which in oxides usually puts it 0.2 to 0.7 eV under the highest, and with nitrogen can put it further. Its conduction edge passes over up to as many empty levels that are spread over fewer than ten atoms.", "run_times": ["r²SCAN and HSE06 on the channel's crystal (8 atoms): 8 s on 16 vCPUs (Intel Xeon).", "melt, quench and vibrations of the glass with PET-MAD, 6 runs (116 atoms): 1,247 to 2,965 s each on 4 vCPUs (AMD EPYC, Intel Xeon).", "r²SCAN relaxation of the glass in the DFT code, 6 runs (116 atoms): 167 to 259 s each on 16 vCPUs (AMD EPYC, Intel Xeon).", "levels of the glass in the DFT code, once with HSE06 and twice with dielectric-dependent PBE0, 6 runs (116 atoms): 216 to 389 s each on 16 vCPUs (AMD EPYC, Intel Xeon).", "melt and quench of the insulator on the channel with PET-MAD, 10 runs (290 atoms): 1,285 to 1,750 s each on 16 vCPUs (AMD EPYC).", "r²SCAN relaxation of the stack in the DFT code, 10 runs (386 atoms): 127 to 321 s each on 16 vCPUs (AMD EPYC, Intel Xeon)."]}